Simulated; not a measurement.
{"formula": "CuMoO3F2", "space_group": "P2_1/m", "property": "band gap and magnetic moments under pressure", "method": {"name": "r²SCAN, from cells of slightly less and more volume with the shape and atoms relaxed, at 0 K", "program": "dft", "known_error": "In our tests of r²SCAN on nine mostly stiff crystals without moments, the gap's dE/d ln V was on average 1.0 eV from the measured one and its dE/dP 7 meV per GPa, though a soft crystal's error per GPa can be many times that, and those tests say nothing of a magnet's slopes."}, "notes": ["The remaining notes are on the crystal's structure and ground state.", "r²SCAN can choose the wrong magnetic order, or give one to a crystal that really has none."], "caution": "The crystal's structure or ground state is in some doubt; see the notes after the results.", "structure": {"cell": {"a": 3.656, "b": 9.633, "c": 5.223, "beta": 105.74}, "sites": [["Cu", "2a", 0, 0, 0], ["Mo", "2e", 0.2147, 0.25, 0.5277], ["O", "2e", 0.7442, 0.25, 0.6191], ["O", "4f", 0.1247, 0.1106, 0.3097], ["F", "4f", 0.3402, 0.1085, 0.8577]], "relaxed_in": "r²SCAN", "starting_structure": "a calculated one from the Open Quantum Materials Database"}, "values": {"gap_slope_with_pressure_meV_per_GPa": -41.6, "gap_slope_with_log_volume_eV": 3.04, "least_direct_gap_slope_with_log_volume_eV": 3.08, "log_moment_slope_with_log_volume": 0.05, "hydrostatic_bulk_modulus_GPa": 73.1}, "ground_state": {"method": "r²SCAN", "program": "dft", "energy_above_hull_meV_per_atom": 0, "band_gap_eV": 1.84, "magnetic_order": "antiferromagnetic"}, "notes_on_the_results": {"notes": ["With 2% less and more volume (steps of 0.02 in ln V), and the shape and atoms relaxed, in the same magnetic order, the pressure changes by +1.57 and −1.36 GPa, which is a bulk modulus of 73.1 GPa. Each 1% of volume changes a by 0.18%, b by 0.53% and c by 0.20%, and the angles too.", "The r²SCAN gap changes by −61 meV when squeezed and by +61 meV when stretched, so dE/d ln V is 3.04 eV and dE/dP is −41.6 meV per GPa.", "The least direct gap changes by −62 meV when squeezed and by +61 meV when stretched, so its dE/d ln V is 3.08 eV and its dE/dP is −42.1 meV per GPa.", "The integral of the spin density's size, which is 0.15 μB per atom, changes by −0.11% when squeezed and by +0.10% when stretched, so d ln m/d ln V is 0.05.", "The remaining notes are on the crystal's structure and ground state.", "Without a U, the gap in r²SCAN of a compound with moments on an open d shell can be several times too narrow."]}, "run_times": {"this_property": ["r²SCAN relaxation in a fixed cell, 9 runs (28 atoms, 108 k-points, spin-polarised): from 42 s (4 steps) to 82 s (6 steps) on 16 vCPUs (AMD EPYC), summing to 8.8 min.", "r²SCAN single point with band energies, 3 runs (28 atoms, 108 k-points, spin-polarised): from 34 s (bands at 38 k-points) to 63 s (bands at 80 k-points) on 16 vCPUs (AMD EPYC), summing to 2.2 min.", "Together these used 2.9 vCPU-hours."]}}